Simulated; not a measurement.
{"fragment": "Me-amd", "formula": "C4H9N2", "covered_by": "CN*, 4 in the cell, or 4.3 a nm²", "abbreviations": {"Me-amd": "N,N'-dimethylacetamidinate, C4H9N2"}, "face": "NiAl(110)", "about": "Part of a network of reactions for the thermal atomic layer deposition of NiAl on itself. The slab was cut from the crystal at rev-vdW-DF2's lattice (a = 2.881 Å), and is 6.2 Å thick, with its lowest 50% of atoms held and Al and Ni outermost. In rev-vdW-DF2 it had the lowest surface energy of 8 endings of 5 low-index faces that aren't polar, each in its smallest cell, at chemical potentials midway between those of the film's equilibria with its two neighbouring solids. In rev-vdW-DF2's tests of this slab with Cl, CO and an adatom, a finer k-mesh than the energies' moved an energy of adsorption by up to 0.02 eV (1.2%), a wider cell (where the site was the same) by 0.01 eV (1.1%), and more held layers by 0.04 eV (2.9%), where the percentages are of those energies' mean size.", "method": "Plane-wave PAW DFT in our DFT code. rev-vdW-DF2 made the structures and vibrations, from starts that learned potentials proposed, and r²SCAN+rVV10, optB88-vdW and RPBE are single points on those structures. optB88-vdW is close kin to rev-vdW-DF2, so their agreement shows little. RPBE has no dispersion, so it binds large fragments too weakly, to the slab and to each other. A star marks what is adsorbed. Energies are electronic, with no zero-point energy unless they say so. PET-MAD ran with D3 dispersion. The slab is Al32Ni32, with its lowest 32 atoms held, in a cell of 0.94 nm² by 25 Å, with a dipole correction. Its k-mesh is 2×2 shifted for structures and 3×3 for energies, which are extrapolated from a Gaussian smearing of 0.2 eV. Each energy had a search for lower electronic states. rev-vdW-DF2's also tested for a magnet, and the other methods have spin only where it found one. In a bond or a structure the slab's atoms are marked (s) and the layer's (l), and z is from the slab's highest atom under the layer alone. Atoms count as bonded within 1.22 times the sum of their covalent radii plus 0.1 Å, and hollows of different stacking aren't told apart. Wavenumbers are with the slab held still, so by the reduced mass the stretch of a bond to one of its atoms is too low, by up to about half where that atom is much the lighter. The layer is held still too, so the stretch of a heavy atom's bond to one of its light atoms can be several times too low. The layer's copies are spectators, and whatever the equation names is added to them. Every structure has that same count, which stay whole on the slab but are arranged anew, and its energy is taken against the layer alone, as its own search arranged it, which needn't be the lowest way. What is added can squeeze the spectators into the rest of a small cell, which can cost more than on a wide face at this coverage. Only a metal atom that is added, bare or in a complex, may bond to spectators, and not if one of its ligands is their like. Any other bond to one counts as another species, and so as another step. Whether such a layer would form, or last at a process's temperature, isn't tested here.", "the_layer_alone_in_rev-vdW-DF2": {"copies_by_their_bonds": {"C to 1 Al and 2 Ni; N to 1 Al and 2 Ni": 4}}, "known_errors": ["Against 9 binding energies of H, O and small molecules on Ru, Rh and Ir, derived from measurements, the mean absolute error was 0.33 eV (29% of the mean size) in rev-vdW-DF2, 0.49 (43%) in r²SCAN+rVV10, 0.33 (29%) in optB88-vdW and 0.29 (25%) in RPBE. In rev-vdW-DF2, all of them were too strong. RPBE's error is mostly that of NH₃ and two alkanes, which it binds too weakly or not at all. In rev-vdW-DF2, 7 differences between them of over 0.2 eV (0.61 on average) were 25% off, and 100% had the right sign. So rev-vdW-DF2 missed our pass mark (0.2 eV and 25%, with differences under 50% off and 85% right in sign). Trends between faces are barely tested. No measured case had a halogen, a precursor or a large ligand, or was on Mo or a compound.", "That check is of clean faces. Among spectators only two values were checked, water's binding among O on Ru and CO's barrier to burning among O on Rh (with 0.44 of a layer, against the measured 0.5), and the mean absolute error was 0.18 eV (20% of the mean size) in rev-vdW-DF2, 0.33 (37%) in r²SCAN+rVV10, 0.18 (21%) in optB88-vdW and 0.27 (30%) in RPBE. These are too few for a pass.", "A lower arrangement may exist. A fragment that is no step's reactant has seldom had such a start.", "Of 161 random states and tops on covered faces, a search twice as long from another seed found one lower by over 0.1 eV for 29 (18%), by 1.12 eV at most, and only a higher one for 25. It found one for 1 of the 2 that had none.", "In 14 random cases with no spin in the narrower cells, VASP's r²SCAN+rVV10 gave the saddles' heights over their two ends within 0.008 eV of this program's on average (1.0% of their mean size), and 0.04 eV at worst."], "search": "The learned potential PET-MAD relaxed 72 starts, and then 32 changes to the lowest. Some were set aside, as it bonded to a spectator (12 starts). Another learned potential relaxed the lowest again. DFT relaxed 5 of the proposed structures.", "reaction": "4 CH4(g) + 2 NH3(g) → Me-amd* + 6.5 H2(g)", "its_energy_eV": {"covered": {"rev-vdW-DF2": 2.93, "r²SCAN+rVV10": 3.56, "optB88-vdW": 2.7, "RPBE": 4.8, "range": "2.10 eV, 60% of their mean size (0.86 eV without RPBE)", "signs": "agree"}, "clean": {"rev-vdW-DF2": 3.18, "r²SCAN+rVV10": 3.71, "optB88-vdW": 2.98, "RPBE": 5.06}}, "rise_from_the_clean_face_eV": {"rev-vdW-DF2": -0.25, "r²SCAN+rVV10": -0.15, "optB88-vdW": -0.28, "RPBE": -0.26, "range": "0.13 eV, 55% of their mean size (0.13 eV without RPBE)", "signs": "agree"}, "in_rev-vdW-DF2": {"bonded": "N to 1 Al (×2)", "bonded_on_the_clean_face": "N to 1 Al (×2)", "bonds_to_the_slab_Å": {"N5–Al(s)": [1.95], "N11–Al(s)": [1.95]}, "own_bonds_Å": {"C1–N5": 1.47, "N5–C6": 1.34, "C6–C7": 1.51, "C6–N11": 1.34, "N11–C12": 1.47}, "bader_charge_e": -0.81, "bader_charges_e": {"C1": 0.33, "N5": -1.34, "C6": 1.03, "C7": 0.01, "N11": -1.34, "C12": 0.32}, "work_function_eV": {"the_layer_alone": 4.91, "with_it": 4.13}, "to_the_nearest_spectators_Å": ["H3–N(l) 2.74", "H15–C(l) 2.78", "N5–C(l) 2.84"], "structure_Å": "C1 0.00 0.00 3.02; H2 -0.53 0.43 3.88; H3 0.90 -0.53 3.35; H4 0.33 0.85 2.40; N5 -0.88 -0.85 2.21; C6 -1.64 -1.75 2.84; C7 -1.51 -1.89 4.34; H8 -1.84 -2.88 4.67; H9 -0.47 -1.75 4.65; H10 -2.12 -1.14 4.86; N11 -2.50 -2.52 2.17; C12 -3.47 -3.31 2.95; H13 -3.03 -4.25 3.33; H14 -3.90 -2.74 3.78; H15 -4.30 -3.58 2.28; Al(s) -0.77 -0.59 0.27; Al(s) -2.55 -2.78 0.25; N(l) 3.03 -0.37 1.64; C(l) -6.84 -4.34 1.44; C(l) -2.64 1.12 1.16"}, "run_times": ["a search for a fragment's layers with the learned potential PET-MAD (96 atoms): 3,418 s on 16 vCPUs (AMD EPYC).", "anneals by molecular dynamics, and relaxations with a learned potential, and not DFT (72 atoms): 94 s on one shared H100.", "relaxations with a learned potential, and not DFT, 2 runs (72 to 87 atoms): 1 to 2 s each on one shared H100.", "rev-vdW-DF2 relaxation of a slab in our DFT code, 10 runs (72 to 87 atoms): 33 to 419 s each on 16 vCPUs (AMD EPYC, Intel Xeon).", "rev-vdW-DF2 single point on a slab in our DFT code, with a search for lower electronic states, 4 runs (72 to 87 atoms): 18 to 228 s each on 16 vCPUs (AMD EPYC).", "a search for a fragment's poses with the learned potential PET-MAD (79 atoms): 677 s on 16 vCPUs (AMD EPYC).", "a search for a fragment's poses among spectators with the learned potential PET-MAD (87 atoms): 404 s on 16 vCPUs (AMD EPYC).", "r²SCAN+rVV10 single point on a slab in our DFT code, with a search for lower electronic states, 2 runs (72 to 87 atoms): 119 to 134 s each on 16 vCPUs (AMD EPYC).", "optB88-vdW single point on a slab in our DFT code, with a search for lower electronic states, 2 runs (72 to 87 atoms): 33 to 110 s each on 16 vCPUs (AMD EPYC, Intel Xeon).", "RPBE single point on a slab in our DFT code, with a search for lower electronic states, 2 runs (72 to 87 atoms): 25 to 26 s each on 16 vCPUs (AMD EPYC).", "rev-vdW-DF2 force constants of an adsorbate by finite differences in our DFT code, 3 runs (87 atoms): 436 to 685 s each on 16 vCPUs (Intel Xeon)."]}